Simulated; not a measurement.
{"formula": "Cs2KCeF6", "space_group": "Fm-3m", "property": "band gap", "method": {"name": "HSE06, without phonons or spin–orbit coupling", "program": "dft", "known_error": "We have no test on such magnets, and in our tests on 44 magnetic insulators of 3d metals HSE06 missed the measured gap by 0.7 eV on average."}, "notes": ["The remaining notes are on the crystal's structure and ground state.", "r²SCAN+U can choose the wrong magnetic order, or give one to a crystal that really has none."], "caution": "The crystal's structure or ground state is in some doubt; see the notes after the results.", "values": {"band_gap_eV": 3.69, "gap_type": "direct", "valence_top_at": "Γ", "conduction_bottom_at": "Γ", "least_direct_gap_eV": 3.69, "sizes_of_the_largest_moments_within_atomic_spheres_μB": {"Ce": 0.93}}, "structure": {"cell": {"a": 9.658}, "sites": [["Cs", "8c", 0.25, 0.25, 0.25], ["K", "4a", 0, 0, 0], ["Ce", "4b", 0.5, 0.5, 0.5], ["F", "24e", 0.2633, 0, 0]], "relaxed_in": "r²SCAN+U (U = 1 eV on Ce)", "starting_structure": "a calculated one from the Materials Project"}, "ground_state": {"method": "r²SCAN+U", "program": "dft", "energy_above_hull_meV_per_atom": 12, "band_gap_eV": 2.27, "magnetic_order": "ferromagnetic", "kind_of_order_is_decided_in_this_method": false}, "notes_on_the_results": {"notes": ["Both edges belong to the majority spin.", "The valence bands are as high at W, to within 0.01 eV.", "The remaining notes are on the crystal's structure and ground state.", "Another structure of this formula, one from Alexandria in space group P-1, lies 10 meV per atom below the crystal.", "The magnetic order is undecided, since the lowest states are too close to rank with confidence."]}, "run_times": {"this_property": ["HSE06 single point with band energies (10 atoms, 3×3×3 k-mesh, bands at 3 k-points, spin-polarised): 1.7 min on 16 vCPUs (Intel Xeon)."]}}